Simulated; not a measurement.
{"formula": "RbICl2", "space_group": "R-3m", "property": "relaxed structure and formation energy", "method": {"name": "r²SCAN+rVV10", "program": "dft"}, "notes": ["A learned potential took the relaxation's first steps, and DFT finished it. No distortion of lower symmetry was looked for, except any that an order of spins or orbitals brings, so the crystal may be unstable against one.", "The values with spin–orbit coupling rest on a further run, with no atom moved. All the others leave it out.", "The hull is built from a list of measured and predicted phases of these elements, in the same method. Most of those were relaxed by a learned potential and then loosely by DFT, which in a few left the potential's cell as it was.", "The formation energy is relative to bcc Rb, solid I₂ and Cl₂ molecules.", "The gap of a halide in r²SCAN+rVV10 is typically 25 to 35% too narrow, by our tests."], "values": {"formation_energy_eV_per_atom": -1.311, "energy_above_hull_meV_per_atom": 22, "cohesive_energy_eV_per_atom": 2.54, "band_gap_eV": 2.3, "gap_is_direct": false, "least_direct_gap_eV": 2.63, "density_g_per_cm3": 3.67, "volume_Å3_per_atom": 32.05, "magnetic_order": "none", "formation_energy_with_spin_orbit_eV_per_atom": -1.314, "band_gap_with_spin_orbit_eV": 2.24, "least_direct_gap_with_spin_orbit_eV": 2.53, "dimensions_of_bonding": 3, "is_polar": false, "nearest_neighbours_Å": {"I–Cl": 2.55, "Rb–Cl": 3.52}, "neighbours": {"Rb": "8 Cl (6 at 3.52 and 2 at 3.55 Å) and 6 I at 4.03 Å", "I": "2 Cl at 2.55 Å (180° apart) and 6 Rb at 4.03 Å", "Cl": "1 I at 2.55 Å and 4 Rb (3 at 3.52 and 1 at 3.55 Å)"}, "lowest_mixture_of_other_formulas": [{"formula": "RbICl4", "space_group": "C2/c", "share_of_atoms": 0.5, "formation_energy_eV_per_atom": -1.069, "structure_is_from": "Alexandria"}, {"formula": "RbCl", "space_group": "Pm-3m", "share_of_atoms": 0.333, "formation_energy_eV_per_atom": -2.282, "structure_is_from": "the Materials Project"}, {"formula": "I2", "share_of_atoms": 0.167}], "energy_above_that_mixture_meV_per_atom": -16}, "measured": ["Measured on RbICl2 (Pnma): formation enthalpy -491.3 kJ/mol (powder, reaction calorimetry with aqueous silver nitrate).", "Measured on RbICl2 (Pnma): formation enthalpy -1.273 eV/atom (powder, reaction calorimetry with aqueous silver nitrate)."], "structure": {"cell": {"a": 6.034, "c": 12.198}, "sites": [["Rb", "3a", 0, 0, 0], ["I", "3b", 0, 0, 0.5], ["Cl", "6c", 0, 0, 0.2907]], "relaxed_in": "r²SCAN+rVV10", "before_relaxation": {"source": "a calculated one from the Alexandria database", "space_group": "R-3m", "cell": {"a": 6.305, "c": 12.623}, "sites": [["Rb", "3a", 0, 0, 0], ["I", "3b", 0, 0, 0.5], ["Cl", "6c", 0, 0, 0.2965]]}}, "notes_on_the_results": {"notes": ["The crystal lies 22 meV per atom above another structure of this formula, one from our own calculations in space group Pnma. That structure has a formation energy of −1.333 eV per atom and 32.3 Å³ per atom, and is listed with 16 atoms in its primitive cell. On its own mesh of k-points, that structure's gap is 2.6 eV in r²SCAN+rVV10.", "The RbCl in the mixture lies 5 meV per atom below its usual form, which is in space group Fm-3m (COD 9009736).", "The relaxed crystal is itself among the listed phases, one built by analogy with a form of CsICl₂.", "No moments survive from a start with parallel spins.", "The band gap is indirect, from the zone-boundary point k = (0, 0.5, 1) to a point near k = (0, 0, 0.66). The least direct gap lies at the zone-boundary point k = (0, 0.5, 1). Here k is in the reciprocal axes of the conventional cell."], "on_the_method": {"known_error": "On compounds with a large volume per atom in our tests, it missed measured formation enthalpies by 0.06 eV per atom and volumes by 1.7% on average. Its competing phases and elements may have used any of our builds. Put on one zero, their energies agreed within 0.13 meV per atom in nine of ten, but about one magnetic run in fifty ended in another state."}}, "run_times": {"relaxation_and_ground_state": ["The learned potential PET-MAD, first guess at the structure, which DFT may not use (4 atoms): 15 s on 4 vCPUs (AMD EPYC).", "r²SCAN+rVV10 single point, 3 runs (4 atoms): from 6 s (50 k-points) to 8 s (7×7×7 k-mesh) on 4 vCPUs (Intel Xeon), summing to 22 s.", "r²SCAN+rVV10 relaxation (4 atoms, 80 k-points, 7 steps): 8 s on 4 vCPUs (Intel Xeon).", "r²SCAN+rVV10 single point with band energies, 2 runs (4 atoms, 80 k-points): 3 s (bands at 12 k-points) and 8 s (bands at 71 k-points) on 4 vCPUs (Intel Xeon).", "r²SCAN+rVV10+SOC single point with band energies (4 atoms, 50 k-points, bands at 11 k-points): 11 s on 4 vCPUs (Intel Xeon).", "Together these used 4.5 vCPU-minutes."]}}